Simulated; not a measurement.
{"formula": "SrCaMgSbAs", "space_group": "Cmc2_1", "property": "spontaneous polarisation and its reversal", "method": {"name": "r²SCAN+rVV10, by the Berry phase along a path from a relaxed non-polar structure, at 0 K", "program": "The DFT code, with our own scripts for that structure, the path, the branch and the barrier", "known_error": "In our tests on 22 ferroelectric phases, the polarisation at 0 K was typically 28% from the one measured at finite temperature and usually too high, by half or more in all five with barriers under 5 meV per atom. At worst it was 6.6 times the measured one in SrBi₂Ta₂O₉ and 3.5 times in Sn₂P₂S₆, or 1.9 and 2.3 times other published values, which we took up only after seeing those misses. No measurement tests the barrier or the field."}, "notes": ["The polarisation is the change from the reference, a non-polar structure halfway to the reversed crystal, on the one branch that the Berry phase follows over 6 points of a path from there to the crystal, which are interpolated and not relaxed. It is the charge that this route carries, and one that moves other atoms, or turns whole molecules, can give another size or the opposite sign.", "The reference was relaxed with its symmetry held, and is given with its own axes, origin and order of sites.", "The shifts of the crystal's sites run from the reference to the crystal, and are measured from the mean of the As atoms.", "The reference is the top of the path. Another route could be easier.", "The ideal field comes from the path's steepest slope of the energy against the polarisation, with the whole crystal turning over at once. Real crystals switch at far lower fields, by moving the walls between domains, if they don't break down first.", "References were sought only in the crystal's primitive cell. An antipolar order that needs a larger cell wasn't tried, and could lie far lower, even below the crystal.", "The values leave out spin–orbit coupling.", "The remaining notes are on the crystal's structure and ground state.", "Without spin–orbit coupling, a narrow gap in r²SCAN+rVV10 of a compound of Sb, Te, Hg or Tl can be too wide as well as too narrow."], "values": {"spontaneous_polarisation_μC_per_cm2": 22.2, "switching_barrier_upper_bound_meV_per_atom": 54.0, "polar_well_depth_upper_bound_meV_per_atom": 54.0, "ideal_switching_field_upper_bound_MV_per_cm": 22.2, "its_components_along_the_axes_μC_per_cm2": {"c": 22.2}, "quanta_between_branches_μC_per_cm2": {"c": 39.8}, "shifts_along_the_polarisation_Å": {"Sr": 0.03, "Ca": 0.25, "Mg": 0.89, "Sb": 0.11, "As": 0.0}, "reference_band_gap_eV": 0.23, "reference_energy_above_the_crystal_meV_per_atom": 54.0, "reference_structure": {"space_group": "Cmcm", "cell": {"a": 4.629, "b": 17.626, "c": 6.963}, "sites": [["Sr", "4c", 0, 0.1901, 0.25], ["Ca", "4a", 0, 0, 0], ["Mg", "4c", 0, 0.4091, 0.25], ["Sb", "4c", 0, 0.8292, 0.25], ["As", "4c", 0, 0.559, 0.25]]}}, "structure": {"cell": {"a": 4.539, "b": 17.746, "c": 7.073}, "sites": [["Sr", "4a", 0, 0.1913, 0], ["Ca", "4a", 0, 0.0207, 0.2808], ["Mg", "4a", 0, 0.4074, 0.1216], ["Sb", "4a", 0, 0.1713, 0.5107], ["As", "4a", 0, 0.4444, 0.4954]], "relaxed_in": "r²SCAN+rVV10", "starting_structure": "a calculated one from the Open Quantum Materials Database"}, "ground_state": {"method": "r²SCAN+rVV10", "program": "dft", "energy_above_hull_meV_per_atom": 0, "magnetic_order": "none"}, "notes_on_the_results": {"notes": ["The path has a gap at every point that was calculated."]}, "run_times": {"this_property": ["r²SCAN+rVV10 relaxation (10 atoms, 80 k-points, 7 steps): 11 s on 16 vCPUs (Intel Xeon).", "r²SCAN+rVV10 single point (10 atoms, 160 k-points): 27 s on 4 vCPUs (Intel Xeon).", "r²SCAN+rVV10 single point with band energies (10 atoms, 120 k-points, bands at 83 k-points): 8 s on 16 vCPUs (Intel Xeon).", "r²SCAN+rVV10 single point with band energies (10 atoms, 120 k-points, bands at 16 k-points): 23 s on 4 vCPUs (Intel Xeon).", "r²SCAN+rVV10 single point with Berry-phase polarisation, 6 runs (10 atoms, 245 k-points): 7 to 9 s each on 16 vCPUs, summing to 48 s.", "Together these used 21 vCPU-minutes."]}}